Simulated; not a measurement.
{"formula": "HfZr3Sb4", "space_group": "R3", "property": "electric field gradients and quadrupole couplings", "method": {"name": "r²SCAN", "program": "dft", "known_error": "In our tests on 74 crystals, 83 quadrupole couplings of various elements lay typically 10% from the measured ones, and within 25% four times in five, though small ones can be far off."}, "notes": ["The gradients are for atoms at rest. Vzz is the tensor's principal value of largest size. A coupling is the size of eQVzz/h, for the isotope's tabulated quadrupole moment Q (Stone, IAEA, INDC(NDS)-0833, 2021). A site's number counts its element's sites in the structure's order.", "Spin–orbit coupling is left out, which can move the gradients at and beside Hf and Sb. In our tests it moved some heavy elements' by next to nothing, and Bi's in Bi₂Se₃ by over half."], "caution": "Some of these results are doubtful; see the notes after them.", "values": {"sites": {"Hf": {"Vzz_1e21_V_per_m2": 6.66, "asymmetry": 0.0, "isotope": "177Hf", "quadrupole_coupling_size_MHz": 543, "highest_NQR_line_MHz": 116}, "Zr": {"Vzz_1e21_V_per_m2": 2.99, "asymmetry": 0.01, "isotope": "91Zr", "quadrupole_coupling_size_MHz": 12.7, "highest_NQR_line_MHz": 3.82}, "Sb1": {"Vzz_1e21_V_per_m2": -4.66, "asymmetry": 0.0, "Vzz_axis": "along c (towards a neighbouring Hf)", "isotope": "121Sb", "quadrupole_coupling_size_MHz": 61.2, "highest_NQR_line_MHz": 18.4}, "Sb2": {"Vzz_1e21_V_per_m2": -5.35, "asymmetry": 0.11, "Vzz_axis": "towards a neighbouring Zr", "isotope": "121Sb", "quadrupole_coupling_size_MHz": 70.2, "highest_NQR_line_MHz": 21.0}}}, "structure": {"cell": {"a": 8.004, "c": 9.794}, "sites": [["Hf", "3a", 0, 0, 0], ["Zr", "9b", 0.0248, 0.7619, 0.4748], ["Sb", "3a", 0, 0, 0.6992], ["Sb", "9b", 0.1044, 0.3946, 0.9085]], "relaxed_in": "r²SCAN", "starting_structure": "a guess, made by putting other elements into another crystal's structure, and relaxing or resizing it with learned potentials"}, "ground_state": {"method": "r²SCAN", "program": "dft", "energy_above_hull_meV_per_atom": 16, "magnetic_order": "none"}, "notes_on_the_results": {"notes": ["By Löwdin's projections, Sb1's p orbital along the axis of Vzz holds 1.21 electrons, and the two across it 1.19 each on average; Sb2's p orbital along the axis of Vzz holds 1.21 electrons, and the two across it 1.19 each on average. These counts move charge from anions to cations, so they compare only between sites with like neighbours, and to about 0.03 electron. In our tests an imbalance of under 0.2 electron followed the gradient poorly.", "At Hf and Zr, a coarser mesh of k-points may change the gradient by up to a quarter, or by 0.04 × 10²¹ V/m² where it is small."]}, "run_times": {"this_property": ["r²SCAN single point with electric field gradients, 2 runs (8 atoms): 21 s (1,024 k-points) and 35 s (2,200 k-points) on 16 vCPUs (AMD EPYC).", "r²SCAN single point (8 atoms, 500 k-points): 47 s on 4 vCPUs (AMD EPYC).", "Together these used 18 vCPU-minutes."]}}